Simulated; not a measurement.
{"formula": "CoP2O7", "space_group": "P-1", "property": "band gap", "method": {"name": "HSE06, without phonons or spin–orbit coupling", "program": "dft", "known_error": "In our tests on 44 magnetic insulators of 3d metals, HSE06 missed the measured gap, mostly an edge of absorption, by 0.7 eV on average, and was usually too wide."}, "notes": ["Those differ slightly, which adds to the error of any difference between the runs, and can by itself fail a check.", "Whether the gap is direct is judged in the zone of the magnetic cell, which is twice as large as the crystal's primitive cell and folds its bands.", "Excitations within a partly filled d shell can absorb light far below this gap.", "The remaining notes are on the crystal's structure and ground state.", "r²SCAN+U can choose the wrong magnetic order, or give one to a crystal that really has none."], "caution": "The crystal's structure or ground state is in some doubt; see the notes after the results.", "structure": {"cell": {"a": 4.72, "b": 6.676, "c": 8.177, "alpha": 65.84, "beta": 89.98, "gamma": 89.97}, "sites": [["Co", "2i", 0.2498, 0.2432, 0.2471], ["P", "2i", 0.2513, 0.0849, 0.6617], ["P", "2i", 0.2523, 0.4278, 0.833], ["O", "2i", 0.0605, 0.9751, 0.3361], ["O", "2i", 0.0693, 0.6199, 0.7134], ["O", "2i", 0.3784, 0.1949, 0.4745], ["O", "2i", 0.2583, 0.2709, 0.7328], ["O", "2i", 0.1243, 0.2947, 1.017], ["O", "2i", 0.4384, 0.511, 0.159], ["O", "2i", 0.4333, 0.8986, 0.791]], "relaxed_in": "r²SCAN+U (U = 2.3 eV on Co)", "starting_structure": "a calculated one from the Alexandria database"}, "values": {"band_gap_eV": 2.54, "gap_type": "indirect", "least_direct_gap_eV": 2.59, "sizes_of_the_largest_moments_within_atomic_spheres_μB": {"Co": 0.97}}, "ground_state": {"method": "r²SCAN+U", "program": "dft", "energy_above_hull_meV_per_atom": 123, "band_gap_eV": 1.4, "magnetic_order": "antiferromagnetic"}, "notes_on_the_results": {"notes": ["The remaining notes are on the crystal's structure and ground state.", "The crystal's relaxation moved far from the starting structure.", "In r²SCAN+U, the closest state found with a higher spin on all of its Co lies 117 meV per such Co above the ground state. The balance between spin states depends strongly on the U, so the real crystal may be in another.", "Its competing phases had fewer starts in their searches, so one with Co may have a lower state too, which would raise the energy above the hull."]}, "run_times": {"this_property": ["HSE06 single point with band energies (40 atoms, 3×3×3 k-mesh, bands at 11 k-points, spin-polarised): 2.3 min on 32 vCPUs (Intel Xeon).", "PBEsol+U single point (40 atoms, 8 k-points, spin-polarised): 17 s on 4 vCPUs (Intel Xeon).", "PBEsol+U single point (40 atoms, 8 k-points, spin-polarised): 10 s on 16 vCPUs (Intel Xeon).", "PBEsol+U search for the lowest filling of the orbitals (40 atoms, 8 k-points, spin-polarised, light settings): 4.4 min on 4 vCPUs (Intel Xeon).", "HSE06 single point with band energies (40 atoms, 3×3×3 k-mesh, bands at 11 k-points, spin-polarised): 27 min on 32 vCPUs (Intel Xeon).", "Together these used 16 vCPU-hours."]}}